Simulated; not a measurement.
{"formula": "YbZn2Sb2", "space_group": "P-3m1", "property": "plasma frequency and Fermi velocity", "method": {"name": "r²SCAN+rVV10", "program": "The DFT code and BoltzTraP2 26.3.1", "known_error": "In our tests on 28 metals, its plasma frequencies missed the measured ones by 13% in the median and were mostly too high, most of all in the magnets Fe and FeSn, at 1.7 and 2.6 times the measured."}, "notes": ["BoltzTraP2 interpolated the bands from 523 irreducible k-points. The sums over the Fermi surface are at 300 K, without spin–orbit coupling. The plasma frequency is Drude's, unscreened. All electrons are taken to have one mean free path λ, which isn't calculated. Correlations that make electrons heavier are left out.", "r²SCAN+rVV10 puts ytterbium's filled 4f states too high, so the real crystal may be a semiconductor, with no Fermi surface.", "The remaining notes are on the crystal's structure and ground state.", "r²SCAN binds trivalent Yb too weakly, by about 0.6 eV for each Yb atom beyond its usual error, and divalent YbCl₂ by 0.4, in our tests against measurement."], "caution": "The crystal's structure or ground state is in some doubt; see the notes after the results.", "structure": {"cell": {"a": 4.439, "c": 7.192}, "sites": [["Yb", "1a", 0, 0, 0], ["Zn", "2d", "1/3", "2/3", 0.363], ["Sb", "2d", "1/3", "2/3", 0.7459]], "relaxed_in": "r²SCAN+rVV10", "starting_structure": "a calculated one from the Materials Project"}, "values": {"plasma_frequency_eV": 1.85, "rms_fermi_velocity_1e5_m_per_s": 3.93, "resistivity_times_mean_free_path_1e-16_ohm_m2": 66.2, "lowest_plasma_frequency_eV": 1.2, "highest_plasma_frequency_eV": 2.1, "resistivity_times_mean_free_path_along_best_axis_1e-16_ohm_m2": 55.9, "resistivity_times_mean_free_path_along_worst_axis_1e-16_ohm_m2": 105}, "ground_state": {"method": "r²SCAN+rVV10", "program": "dft", "energy_above_hull_meV_per_atom": 0, "magnetic_order": "none"}, "notes_on_the_results": {"notes": ["The plasma frequency is 2.10 eV in the ab plane and 1.20 along c, with a root mean square of 1.85. On their own k-mesh, these sums have 0.21 states per eV and atom at the Fermi level.", "The resistivity times λ is 55.9 × 10⁻¹⁶ Ω m² in the ab plane and 105 along c, with a harmonic mean of 66.2.", "The remaining notes are on the crystal's structure and ground state.", "r²SCAN puts ytterbium's filled 4f states too high, which often closes a gap. In that functional the crystal's electrons nearly fill whole bands, so the real one may well be a semiconductor.", "Spin–orbit coupling takes the ground state's density of states at the Fermi level from 0.23 to 1.01 per eV per atom. So large a change may come from a sharp peak, and is then unreliable."]}, "run_times": {"this_property": ["r²SCAN+rVV10 single point with band energies (5 atoms, 450 k-points, bands at 82 k-points): 21 s on 4 vCPUs (AMD EPYC).", "r²SCAN+rVV10 single point with band energies, 4 runs (5 atoms, 450 k-points): from 8 s (bands at 211 k-points) to 15 s (bands at 320 k-points) on 16 vCPUs (AMD EPYC), summing to 48 s.", "BoltzTraP2, band interpolation and Boltzmann transport, 3 runs (5 atoms, 8 bands): from 11 s (82 irreducible k-points) to 15 s (523 irreducible k-points) on 4 vCPUs (AMD EPYC), summing to 38 s.", "Together these used 17 vCPU-minutes."]}}